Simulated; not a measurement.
{"formula": "TaNbCSe2", "space_group": "P3m1", "property": "Bader charges", "method": {"name": "r²SCAN+rVV10, with Bader's analysis of the density", "program": "our DFT code", "known_error": "In our tests on over 100 crystals, our DFT code's and VASP's mean charges of an element differed by 0.01 e in the median, and by about 0.3 e at most, in perchlorates, where our DFT code's match a calculation with all the electrons."}, "notes": ["A Bader charge is not an oxidation state: in a salt it's usually smaller, and in an alloy it also counts how the atoms share the space.", "Our own script averages the atoms' charges, and gives any maximum of the density on a bond between two like atoms of a non-metal or metalloid to those atoms.", "Electrons between the atoms, as in an electride, count as an atom's unless the density has a maximum there.", "The values leave out spin–orbit coupling."], "values": {"mean_charges_e": {"Ta": 1.81, "Nb": 1.64, "C": -1.97, "Se": -0.74}, "mean_basin_volumes_Å3": {"Ta": 11.9, "Nb": 12.0, "C": 12.1, "Se": 25.3}}, "structure": {"cell": {"a": 3.321, "c": 9.068}, "sites": [["Ta", "1a", 0, 0, 0], ["Nb", "1b", "1/3", "2/3", 0.2549], ["C", "1c", "2/3", "1/3", 0.124], ["Se", "1a", 0, 0, 0.4518], ["Se", "1b", "1/3", "2/3", 0.8042]], "relaxed_in": "r²SCAN+rVV10", "starting_structure": "a calculated one from the Open Quantum Materials Database"}, "ground_state": {"method": "r²SCAN+rVV10", "program": "our DFT code", "energy_above_hull_meV_per_atom": 0, "magnetic_order": "none"}, "run_times": {"this_property": ["Our DFT code, r²SCAN+rVV10 single point with Bader charges (5 atoms, 1,125 k-points): 23 s on 4 vCPUs (AMD EPYC)."]}}